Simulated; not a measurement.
{"formula": "Cu3PO4", "space_group": "P-3m1", "property": "surface energy and band edges", "of": {"face": "(0 1 -1 2)", "termination": "2 Cu, with O (out of 3 O) at 0.33 Å, O at 1.12 Å, 2 O (out of 3 O) at 1.27 Å, CuP at 1.45 Å and 2 Cu at 2.37 Å beneath it as cut"}, "method": {"name": "r²SCAN on a slab", "program": "dft"}, "notes": ["The cut isn't flat, but goes round some atoms.", "The slab is bare and stoichiometric. A learned potential (PET-OMat) chose its cut and starting positions, from which r²SCAN relaxed it, with its middle held.", "The remaining notes are on the crystal's structure and ground state.", "r²SCAN binds monovalent Cu in oxides too weakly against divalent Cu and the metal, by about 0.1 eV for each Cu atom in our test against measurement. So it makes Cu₂O unstable against CuO and Cu, though the real one is stable.", "r²SCAN puts Cu's and Ag's filled d levels too high, so such a compound's gap is typically 0.8 to 1.5 eV too narrow, and can close."], "caution": "Some of these results are doubtful; see the notes after them.", "values": {"surface_energy_J_per_m2": null, "ionisation_energy_eV": null, "electron_affinity_eV": null}, "structure": {"cell": {"a": 6.308, "c": 5.272}, "sites": [["Cu", "6i", 0.1332, 0.8668, 0.2343], ["P", "2d", "1/3", "2/3", 0.8076], ["O", "2d", "1/3", "2/3", 0.0991], ["O", "6i", 0.2018, 0.7982, 0.6999]], "relaxed_in": "r²SCAN", "starting_structure": "a calculated one from the Open Quantum Materials Database", "slab": {"atoms": 80, "thickness_A": 11.9, "surface_cell": {"a": 6.31, "b": 12.13, "gamma": 90.0}}}, "ground_state": {"method": "r²SCAN", "program": "dft", "energy_above_hull_meV_per_atom": 98, "magnetic_order": "none"}, "notes_on_the_results": {"notes": ["More than 3.5 Å below the face, neighbouring atoms move 0.5 Å against each other as the slab relaxes, so it may no longer be a piece of this crystal. So its figures are unreliable, and none is given as a value.", "The cut breaks 5.2 Cu–O (1.97 Å) bonds per nm², besides 15.7 Cu–O (2.57 Å) and 7.8 Cu–Cu (2.52 to 2.87 Å) contacts, for the two new faces together."], "on_the_method": {"known_error": "None applies, since it gives no value."}}, "run_times": {"this_property": ["The learned potential PET-OMat, first guess at the structure, which DFT may not use (16 atoms): 9 s on 4 vCPUs (Intel Xeon).", "The learned potential PET-OMat, screening and relaxations of candidate slabs, 3 runs (at most 128 atoms): from 3.3 min (1 face) to 14 min (13 faces) on 16 vCPUs (AMD EPYC), summing to 20 min.", "r²SCAN relaxation in a fixed cell (32 atoms, 16 k-points, cell with vacuum, 6 steps): 25 s on 4 vCPUs (Intel Xeon 6975P-C).", "r²SCAN single point, 4 runs: from 8 s (16 atoms, 175 k-points) to 59 s (32 atoms, 25 k-points, cell with vacuum) on 4 vCPUs, summing to 2.3 min.", "r²SCAN relaxation in a fixed cell, 7 runs (cell with vacuum): from 14 s (48 atoms, 16 k-points, 2 steps) to 3.2 min (128 atoms, 18 k-points, 6 steps) on 16 vCPUs (AMD EPYC), summing to 11 min.", "r²SCAN single point, 9 runs: from 13 s (48 atoms, 25 k-points, cell with vacuum) to 2.5 min (128 atoms, 45 k-points, cell with vacuum) on 16 vCPUs (AMD EPYC), summing to 9.7 min.", "r²SCAN single point (32 atoms, 9 k-points, cell with vacuum): 14 s on 4 vCPUs (AMD EPYC).", "r²SCAN single point with band energies, 2 runs (cell with vacuum): 13 s (48 atoms, 25 k-points, bands at 7 k-points) and 2.3 min (128 atoms, 15 k-points, bands at 14 k-points) on 16 vCPUs (AMD EPYC).", "r²SCAN single point with band energies, 2 runs (16 atoms, bands at 1 k-point): 9 s (5×5×5 k-mesh) and 13 s (150 k-points) on 4 vCPUs (AMD EPYC).", "HSE06 single point with band energies (16 atoms, 5×5×5 k-mesh, bands at 1 k-point): 29 s on 16 vCPUs (AMD EPYC).", "HSE06 single point, 3 runs (cell with vacuum): from 27 s (32 atoms, 9 k-points) to 9.5 min (80 atoms, 8 k-points) on 16 vCPUs (AMD EPYC), summing to 15 min.", "Together these used 16 vCPU-hours.", "These runs were for 4 cuts of its faces together."]}}